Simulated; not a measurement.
{"formula": "HfNbPd", "space_group": "P4/nmm", "property": "optical response and colour of a metal", "method": {"name": "r²SCAN", "program": "dft", "known_error": "In our tests on 21 metals, its reflectance near 633 nm missed the measured one by 4 percentage points in the median, but by 19 to 28 in copper, TiN and AuAl₂, and in an earlier test by 38 in VN."}, "notes": ["The spectrum is that of independent particles, without local fields or spin–orbit coupling. The free electrons' damping isn't calculated, but taken as 0.1 eV. The transitions between bands are smeared by 0.1 eV, and their lifetimes, which would smooth peaks and dips, are left out.", "A reflectance is a flat surface's at normal incidence, and the colour is that of its mirror reflection in daylight. They and ε are means over polarisations. The film is free-standing and has that mean ε, and the sunlight is AM1.5G. The sphere is far smaller than the wavelength, and a value for a range is a mean over photon energy.", "The lowest plasmon is taken as the first energy at which ε₁ rises through zero with an ε₂ under 2, or under 5 if that zero is sharp. The strongest peak of energy loss can lie far higher. Over 8 eV ε₁ often grazes zero, so the plasmon can be many eV wide, and another zero could have counted. Its energy hasn't been tested against measurement."], "structure": {"origin_choice": 2, "cell": {"a": 3.415, "c": 9.313}, "sites": [["Hf", "2c", 0.25, 0.25, 0.2291], ["Nb", "2c", 0.25, 0.25, 0.5722], ["Pd", "2c", 0.25, 0.25, 0.9132]], "relaxed_in": "r²SCAN", "starting_structure": "a calculated one from the Alexandria database"}, "values": {"unscreened_plasma_energy_of_free_electrons_eV": 4.28, "least_unscreened_plasma_energy_over_polarisations_eV": 4.02, "polarisation_of_plasmon_and_onset": "none, as they are those of the mean ε", "lowest_plasmon_eV": 11.14, "interband_onset_eV": null, "reflectance_percent": {"450 nm": 50, "550 nm": 53, "633 nm": 55, "650 nm": 55}, "permittivity_at_633_nm": {"ε1": -0.26, "ε2": 21}, "interband_ε2": {"0.5 eV": 76, "0.75 eV": 51, "1 eV": 38, "1.25 eV": 31, "1.5 eV": 25, "2 eV": 20, "3 eV": 17, "5 eV": 13}, "plasmonic_quality_−ε1/ε2_at_633_nm": 0.01, "colour_CIELAB": {"L*": 78, "a*": 1, "b*": 3, "C*": 3}, "sunlight_absorbed_by_an_opaque_piece_percent": 41, "daylight_through_a_10_nm_film_percent": 23, "width_of_hyperbolic_range_eV": 0.0, "absorption_of_a_small_sphere_in_water_um2_per_um3": {"400 to 700 nm": 13, "700 to 1350 nm": 5.0}, "mean_interband_ε2_from_800_to_2500_nm": 42}, "ground_state": {"method": "r²SCAN", "program": "dft", "energy_above_hull_meV_per_atom": 15, "magnetic_order": "none"}, "notes_on_the_results": {"notes": ["The free electrons' plasma energy is 4.28 eV (4.4 across c and 4.0 along c). The mean ε₁ first rises through zero at 1.99 eV, but with an ε₂ of 21 that is too damped to count as a plasmon. The lowest zero that is sharp, or has little loss, is the plasmon at 11.14 eV.", "The mean ε₂ of the transitions between bands is already over 1 at 0.3 eV, the lowest energy that is looked at, so no onset is given. A clear window, in which it stays under 1 just above the plasmon, is looked for only where the plasmon lies under 5 eV.", "At 633 nm, by axis, ε is −1.4 + 21i across c and 2.1 + 21i along c. Depending on the polarisation, it reflects 56% across c and 53% along c, a contrast of 3 points.", "The absorption of a small sphere of it in water has no strong, clear peak between 0.5 and 5 eV, but rises to 42 μm² per μm³ by 5 eV. The sphere's plasmon needs ε₁ near −3.5 and a small ε₂.", "From 1.29 eV to 2.43 eV, ε₁ is negative for one polarisation and positive for another, and that is the widest of several such stretches. But to count as hyperbolic it has to be larger in size than ε₂ in both, and no such range is 0.05 eV wide. Within that stretch it comes nearest at 1.39 eV, where ε is −11 + 31i across c and 6.0 + 17i along c."]}, "run_times": {"this_property": ["r²SCAN single point with independent-particle optics (6 atoms, 588 k-points, 147-point k-mesh for the optics, 122 bands, k·p interpolation between the k-points): 62 s on 4 vCPUs (AMD EPYC)."]}}